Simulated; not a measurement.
{"subject": "A step of wet etching: the Si–Si bond of SiH–Si at a corner of a ten-atom cage cut from silicon and capped with H, as on a (111) face, attacked in water by peracetic acid with HF, as an oxidant, with 3 further water molecules", "context": "The cluster is a free molecule that stands for one site of silicon, with no lattice to hold it. The etchant is met in mixtures of HF, H₂O₂ and acetic acid. Clusters and etchants are crossed systematically, so this needn't be a workable etch, and one step's rate isn't a film's etch rate.", "cluster_smiles": "[SiH2]1[SiH]2[SiH2][SiH]3[SiH2][SiH]1[SiH2][SiH:1]([SiH2]2)[SiH2:2]3", "etchant_smiles": "[OH:3][O:4]C(C)=O.F", "numbered_atoms": "1 is the centre, 2 leaves it, and 3 or an atom like it attacks, and parts from 4. Protons on N, O, S and halogens are free to move, so the names are of the starting forms.", "total_charge": 0, "method": {"search": "A learned potential (OrbMol-v2), with a correction for the solvent that we fitted to DFT, searched at random for the complexes, intermediates and saddles, with protons passing directly or by way of the other molecules. It kept only paths on which the named etchant breaks the named bond, though a water may bind the centre too, and which leave the cluster's other bonds whole. So an attack by another of the molecules, on another bond or on a capping group may be faster. Most of that search ran on a quicker network that we taught to copy the potential, which then refined the lowest. All structures are closed shells, so no path by way of radicals, or of the solid's own electrons and holes, was searched.", "structures_and_vibrations": "B3LYP-D4 in PySCF, in a C-PCM continuum of water with SMD's radii (but at least 2 Å for metals), then converged the lowest candidates, followed each saddle downhill to both its ends by relaxations in short steps, and gave the vibrations, by differences of its forces. Its basis is def2-SVP on H to F, and def2-TZVP on heavier atoms without the main groups' f functions, with diffuse functions on N, chalcogens and halogens. Every structure, vibration and energy here is from DFT or beyond. ", "energies": "Final energies are single points by PySCF, in the def2-TZVPD basis with density fitting, in SMD's continuum of water at 25 °C, with SMD18's radii for Br and I and at least 2 Å for each metal. Elements past Kr have def2's scalar-relativistic core potentials, and there is no other relativity, no spin–orbit coupling and no counterpoise correction. The second continuum is C-PCM, with 1.2 times the van der Waals radii (1.32 Å for H, and at least 2.4 Å for metals) and no surface tensions. The values in a vacuum are on the same structures. There most ions with two or more negative charges don't bind their last electrons, which only the basis holds in. CCSD(T) is a composite estimate of its basis limit in a vacuum, with ωB97M-V's solvation energy added: Hartree–Fock in quadruple zeta, MP2's correlation extrapolated from triple and quadruple zeta (both by PySCF), and Psi4's DLPNO-CCSD(T) less its local MP2 in triple zeta, with its normal cut-offs, but for a tight one on pairs and looser ones on triples. The bases are jun-cc-pV(n+d)Z for H, B to F and Al to Cl, cc-pwCVnZ for the d block, and aug-cc-pwCVnZ less its highest diffuse shell for the heavier p block, with core potentials from Cu on. The d block's outer cores and the heavier p block's d shells are correlated, and other cores are frozen. On 14 small reactions of ours, the local approximation was 0.014 eV (0.6% of their mean size) from canonical CCSD(T) on average, and at most 0.04 eV (3%), and bound every complex a little too weakly.", "charges_and_bond_orders": "Charges, Wiberg's bond orders (both in intrinsic atomic orbitals) and frontier levels are ωB97M-V's in SMD. Atoms are numbered by their lines in that point's own structure, and angles are in degrees.", "free_energies": "A free energy adds to each method's energy the zero-point and thermal terms of a rigid rotor and harmonic oscillator, with Grimme's free-rotor entropy for soft modes, at 1 mol/L. Each state is the lowest arrangement that was found for it, with no symmetry number or entropy of conformers, so values are for one bond. Changes of conformer and of hydrogen bonds, the moves of protons away from an intermediate's centre or within the reactants' and products' complexes, and a metal's uptake of water are all taken to be fast.", "barriers_and_rates": "The barrier is the largest rise in free energy along the path, from the separate reactants, their complex, or any intermediate that is reached before that rise's top. B3LYP-D4, with estimated thermal terms, judges which minima off the path are so reached. But where such a minimum seemed deep enough to raise the barrier, and its way in lay within about 30 kJ/mol of that top, ωB97M-V at 25 °C settles it for all methods. Every method's barrier is along the path that is lowest by ωB97M-V, which needn't be its own lowest. Rates are Eyring's, with no tunnelling or recrossing. The continuum is that of pure water at 25 °C at every temperature, which is a rough stand-in for a hot or concentrated bath, and its own entropy is counted in the energy. Bringing molecules together costs a gas's entropy here, so a barrier from the separate reactants probably grows too fast with temperature, by roughly 15 kJ/mol in 100 K, and these rates give no reliable activation energy."}, "known_errors": "These calculations missed their check against measurements, in every method. On 31 measured rates of molecules in water, ωB97M-V's barriers are 13 kJ/mol (17%) off on average, which is over a hundredfold in rate. It orders 49 of 53 clearly different pairs of molecules' rates rightly, but its differences are about as far off as the measured ones are large. Against 19 etch rates of Si, Ge and their compounds, each taken as one site's barrier, it's 27 kJ/mol (30%) off, and orders only 16 of 21 clear pairs rightly, so it doesn't predict selectivities. Its 22 activation energies are 30 kJ/mol (51%) too low on average. No molecule tested an oxidation, fluoride's attack on Si, or any bond of Si or Ge but Si–O, and nothing tested HfO₂, ZrO₂, a low-k film or any III–V compound but AlN. For Si–Si and Si–H bonds, ωB97M-V's barriers are 4 kJ/mol (5%) off on average against five etch rates of silicon, in baths with no oxidant. In our oxidations by peroxides, ωB97M-V is on average 14 kJ/mol (about 12% of the barrier) above CCSD(T) at 100 highest saddles whose O–O is over 1.7 Å, by up to 49, but on average level with it at 292 shorter ones. So a barrier with a long O–O is probably too high, and its choice between two mechanisms with unlike O–O lengths is unreliable. The products' complex is the lowest oxidised form that was found, which may lie further steps beyond the last saddle. In our own tests, three new searches in place of the one, with an earlier and less thorough way of following them up, moved 102 barriers by 4 kJ/mol (6%) on average, 13 of them by over 10, and by at most 26. Converging and vibrating the structures again in a triple-zeta basis on every atom moved 21 smaller cases' barriers by 1.2 kJ/mol (1.4%) on average, and by at most 4. The forces leave out the grid's response. Adding it, on a finer grid, moved 34 structures' free energies by 0.3 kJ/mol on average (0.4% of a typical barrier), and by at most 3.", "separate_reactants": {"about": "The zero of every level is the cluster alone at 1 mol/L, and the etchant together with its waters at 1 mol/L, each in the continuum. That leaves out the coming together of C₂H₄O₃ and HF from a dilute bath, whose free energy is +7 kJ/mol by ωB97M-V at 1 mol/L, from three waters round each.", "cluster": {"centre": "Si8", "centre's_charge": 0.03, "centre's_neighbours": [{"atoms": "Si8–Si10", "group": "SiH₂(Si), which leaves", "length_ang": 2.347, "bond_order": 0.99, "charge": 0.24}, {"atoms": "Si8–Si7", "group": "SiH₂(Si)", "length_ang": 2.347, "bond_order": 0.99, "charge": 0.24, "angle_from_the_leaving_atom": 109}, {"atoms": "Si8–Si9", "group": "SiH₂(Si)", "length_ang": 2.347, "bond_order": 0.99, "charge": 0.24, "angle_from_the_leaving_atom": 109}, {"atoms": "Si8–H22", "group": "H", "length_ang": 1.492, "bond_order": 0.96, "charge": -0.08, "angle_from_the_leaving_atom": 110}], "highest_filled_eV": -9.508, "lowest_empty_eV": 0.382}, "etchant_with_its_waters": {"molecules": "C₂H₄O₃ + HF + 3 H₂O", "highest_filled_eV": -11.069}}, "mechanism": "oxidation in several steps", "lowest_path_found": [{"point": "the reactants' complex", "molecules": "Si₁₀H₁₆ + C₂H₄O₃ + HF + 3 H₂O", "free_energy_at_25_C_kJ_per_mol": {"ωB97M-V": 22.5, "PBE0-D3(BJ)": 19.1, "r²SCAN-D4": 26.2, "LC-ωPBE-D3(BJ)": 17.1, "ωB97M-V in C-PCM": 35.9}, "energy_without_thermal_terms_by_ωB97M-V_kJ_per_mol": -32.6, "centre": "Si8", "centre's_charge": 0.04, "centre's_neighbours": [{"atoms": "Si8–Si10", "group": "SiH₂(Si), which leaves", "length_ang": 2.346, "bond_order": 0.99, "charge": 0.22}, {"atoms": "Si8–Si7", "group": "SiH₂(Si)", "length_ang": 2.347, "bond_order": 0.99, "charge": 0.24, "angle_from_the_leaving_atom": 110}, {"atoms": "Si8–Si9", "group": "SiH₂(Si)", "length_ang": 2.347, "bond_order": 0.99, "charge": 0.24, "angle_from_the_leaving_atom": 109}, {"atoms": "Si8–H31", "group": "H", "length_ang": 1.491, "bond_order": 0.96, "charge": -0.08, "angle_from_the_leaving_atom": 110}]}, {"point": "saddle 1", "what": "Between the two ends of its descents, Si8–O11 forms and H46 moves from O11 to O19.", "unstable_mode_per_cm": "161i", "that_mode_mostly_changes": ["O11–H46"], "free_energy_at_25_C_kJ_per_mol": {"ωB97M-V": 103.3, "PBE0-D3(BJ)": 106.2, "r²SCAN-D4": 99.7, "LC-ωPBE-D3(BJ)": 112.5, "ωB97M-V in C-PCM": 115.8}, "energy_without_thermal_terms_by_ωB97M-V_kJ_per_mol": 47.6, "note": "By ωB97M-V, with the thermal terms, it lies under a neighbouring minimum, and so is no barrier from that side.", "centre": "Si8", "centre's_charge": 0.33, "centre's_neighbours": [{"atoms": "Si8–Si10", "group": "SiH₂(Si), which leaves", "length_ang": 2.346, "bond_order": 0.96, "charge": 0.2}, {"atoms": "Si8–Si7", "group": "SiH₂(Si)", "length_ang": 2.477, "bond_order": 0.78, "charge": 0.06, "angle_from_the_leaving_atom": 94}, {"atoms": "Si8–Si9", "group": "SiH₂(Si)", "length_ang": 2.355, "bond_order": 0.94, "charge": 0.2, "angle_from_the_leaving_atom": 120}, {"atoms": "Si8–O11", "group": "O(O)", "length_ang": 2.014, "bond_order": 0.29, "charge": -0.57, "hydrogen_bonds_accepted": 1, "angle_from_the_leaving_atom": 93}, {"atoms": "Si8–H31", "group": "H", "length_ang": 1.495, "bond_order": 0.9, "charge": -0.14, "angle_from_the_leaving_atom": 117}], "other_changing_bonds": [{"atoms": "O11–H46", "length_ang": 2.018, "bond_order": 0.05}], "other_imaginary_modes_counted_as_real_per_cm": ["15i"]}, {"point": "intermediate 1", "what": "an adduct", "molecules": "Si₁₀C₂H₁₉O₃⁻ + HF + H₃O⁺ + 2 H₂O", "free_energy_at_25_C_kJ_per_mol": {"ωB97M-V": 106.3, "PBE0-D3(BJ)": 101.5, "r²SCAN-D4": 98.4, "LC-ωPBE-D3(BJ)": 115.4, "ωB97M-V in C-PCM": 119.1}, "energy_without_thermal_terms_by_ωB97M-V_kJ_per_mol": 50.8, "centre": "Si8", "centre's_charge": 0.35, "centre's_neighbours": [{"atoms": "Si8–Si10", "group": "SiH₂(Si), which leaves", "length_ang": 2.36, "bond_order": 0.92, "charge": 0.2}, {"atoms": "Si8–Si7", "group": "SiH₂(Si)", "length_ang": 2.35, "bond_order": 0.96, "charge": 0.2, "angle_from_the_leaving_atom": 121}, {"atoms": "Si8–Si9", "group": "SiH₂(Si)", "length_ang": 2.492, "bond_order": 0.76, "charge": 0.05, "angle_from_the_leaving_atom": 93}, {"atoms": "Si8–O11", "group": "O(O)", "length_ang": 1.953, "bond_order": 0.33, "charge": -0.57, "hydrogen_bonds_accepted": 0, "angle_from_the_leaving_atom": 83}, {"atoms": "Si8–H31", "group": "H", "length_ang": 1.496, "bond_order": 0.9, "charge": -0.14, "angle_from_the_leaving_atom": 122}]}, {"point": "saddle 2", "what": "Between the two ends of its descents, Si10–O11 forms, Si8–Si10 breaks, O11–O12 breaks and H46 moves from O17 to O15.", "unstable_mode_per_cm": "402i", "that_mode_mostly_changes": ["O11–O12", "Si10–O11", "Si8–O11"], "free_energy_at_25_C_kJ_per_mol": {"ωB97M-V": 117.5, "PBE0-D3(BJ)": 105.3, "r²SCAN-D4": 84.8, "LC-ωPBE-D3(BJ)": 134.1, "ωB97M-V in C-PCM": 134.5}, "energy_without_thermal_terms_by_ωB97M-V_kJ_per_mol": 67.0, "centre": "Si8", "centre's_charge": 0.42, "centre's_neighbours": [{"atoms": "Si8–Si10", "group": "SiH₂(Si), which leaves", "length_ang": 2.414, "bond_order": 0.79, "charge": 0.21}, {"atoms": "Si8–Si7", "group": "SiH₂(Si)", "length_ang": 2.358, "bond_order": 0.94, "charge": 0.18, "angle_from_the_leaving_atom": 126}, {"atoms": "Si8–Si9", "group": "SiH₂(Si)", "length_ang": 2.483, "bond_order": 0.76, "charge": 0.07, "angle_from_the_leaving_atom": 90}, {"atoms": "Si8–O11", "group": "O(O)", "length_ang": 1.834, "bond_order": 0.43, "charge": -0.56, "hydrogen_bonds_accepted": 0, "angle_from_the_leaving_atom": 73}, {"atoms": "Si8–H31", "group": "H", "length_ang": 1.497, "bond_order": 0.9, "charge": -0.15, "angle_from_the_leaving_atom": 122}], "other_changing_bonds": [{"atoms": "Si10–O11", "length_ang": 2.582, "bond_order": 0.13}, {"atoms": "O11–O12", "length_ang": 1.577, "bond_order": 0.8}]}, {"point": "the products' complex", "molecules": "Si₁₀H₁₆O + C₂H₄O₂ + HF + 3 H₂O", "free_energy_at_25_C_kJ_per_mol": {"ωB97M-V": -444.0, "PBE0-D3(BJ)": -421.9, "r²SCAN-D4": -425.6, "LC-ωPBE-D3(BJ)": -439.4, "ωB97M-V in C-PCM": -441.6}, "energy_without_thermal_terms_by_ωB97M-V_kJ_per_mol": -503.2, "centre": "Si8", "centre's_charge": 0.66, "centre's_neighbours": [{"atoms": "Si8–Si10", "group": "SiH₂(O)(Si), which leaves", "length_ang": 3.141, "bond_order": 0, "charge": 0.84}, {"atoms": "Si8–Si7", "group": "SiH₂(Si)", "length_ang": 2.356, "bond_order": 0.96, "charge": 0.18}, {"atoms": "Si8–Si9", "group": "SiH₂(Si)", "length_ang": 2.346, "bond_order": 0.97, "charge": 0.21}, {"atoms": "Si8–O11", "group": "O(Si)", "length_ang": 1.676, "bond_order": 0.7, "charge": -0.98, "hydrogen_bonds_accepted": 1}, {"atoms": "Si8–H31", "group": "H", "length_ang": 1.485, "bond_order": 0.92, "charge": -0.12}]}], "barrier": {"at_25_C_kJ_per_mol": {"ωB97M-V": 117.5, "PBE0-D3(BJ)": 106.2, "r²SCAN-D4": 99.7, "LC-ωPBE-D3(BJ)": 134.1, "ωB97M-V in C-PCM": 134.5}, "range_over_the_methods_kJ_per_mol": 34.8, "that_range_as_percent_of_ωB97M-V's_barrier": 30, "by_ωB97M-V_it_runs": "from the separate reactants to saddle 2", "its_parts_by_ωB97M-V_kJ_per_mol": {"energy_in_a_vacuum": 108.5, "the_continuum": -41.4, "zero_point_energy": -6.7, "thermal_enthalpy": 0.1, "minus_T_times_entropy": 57.1}, "the_same_rise_by_the_structures'_B3LYP-D4_kJ_per_mol": 122.5}, "rates": [{"celsius": 25, "barrier_by_ωB97M-V_kJ_per_mol": 117.5, "log10_of_the_rate_per_second_with_1_mol_per_L_of_etchant_with_its_parts_together": {"ωB97M-V": -7.8, "PBE0-D3(BJ)": -5.8, "r²SCAN-D4": -4.7, "LC-ωPBE-D3(BJ)": -10.7, "ωB97M-V in C-PCM": -10.8}}, {"celsius": 80, "barrier_by_ωB97M-V_kJ_per_mol": 128.7, "log10_of_the_rate_per_second_with_1_mol_per_L_of_etchant_with_its_parts_together": {"ωB97M-V": -6.2, "PBE0-D3(BJ)": -4.4, "r²SCAN-D4": -3.4, "LC-ωPBE-D3(BJ)": -8.6, "ωB97M-V in C-PCM": -8.7}}], "another_path": {"mechanism": "oxidation in one step", "points": ["the reactants' complex", {"point": "saddle 3", "what": "Between the two ends of its descents, Si8–O11 forms, Si10–O11 forms, Si8–Si10 breaks, O11–O12 breaks, H41 moves from F16 to O19 and H44 moves from O11 to O18.", "unstable_mode_per_cm": "514i", "that_mode_mostly_changes": ["O11–O12", "Si10–O11", "Si8–O11"], "free_energy_at_25_C_kJ_per_mol": {"ωB97M-V": 123.7, "PBE0-D3(BJ)": 107.6, "r²SCAN-D4": 81.1, "LC-ωPBE-D3(BJ)": 143.2, "ωB97M-V in C-PCM": 137.0}, "energy_without_thermal_terms_by_ωB97M-V_kJ_per_mol": 70.9, "centre": "Si8", "centre's_charge": 0.39, "centre's_neighbours": [{"atoms": "Si8–Si10", "group": "SiH₂(Si), which leaves", "length_ang": 2.433, "bond_order": 0.77, "charge": 0.21}, {"atoms": "Si8–Si7", "group": "SiH₂(Si)", "length_ang": 2.462, "bond_order": 0.79, "charge": 0.09, "angle_from_the_leaving_atom": 91}, {"atoms": "Si8–Si9", "group": "SiH₂(Si)", "length_ang": 2.35, "bond_order": 0.96, "charge": 0.19, "angle_from_the_leaving_atom": 123}, {"atoms": "Si8–O11", "group": "O(O)", "length_ang": 1.845, "bond_order": 0.41, "charge": -0.53, "hydrogen_bonds_accepted": 1, "angle_from_the_leaving_atom": 74}, {"atoms": "Si8–H31", "group": "H", "length_ang": 1.497, "bond_order": 0.89, "charge": -0.14, "angle_from_the_leaving_atom": 124}], "other_changing_bonds": [{"atoms": "Si10–O11", "length_ang": 2.611, "bond_order": 0.14}, {"atoms": "O11–O12", "length_ang": 1.629, "bond_order": 0.75}, {"atoms": "O11–H44", "length_ang": 1.52, "bond_order": 0.18}, {"atoms": "F16–H41", "length_ang": 1.064, "bond_order": 0.49}, {"atoms": "O18–H44", "length_ang": 1.031, "bond_order": 0.65}, {"atoms": "O19–H41", "length_ang": 1.314, "bond_order": 0.33}]}, "the products' complex"], "barrier_at_25_C_kJ_per_mol": {"ωB97M-V": 123.7, "PBE0-D3(BJ)": 107.6, "r²SCAN-D4": 81.1, "LC-ωPBE-D3(BJ)": 143.2, "ωB97M-V in C-PCM": 137.0}}, "net_reaction": {"about": "That bond's reaction with the neutral reagent, between separate molecules in the continuum with no explicit water, each at 1 mol/L but for water, which is pure. The path's own products may differ from these, as by taking up water. Against eight measured equilibria, ωB97M-V's net reactions are 28 kJ/mol (109%) too favourable for the four in which HF replaces a borate's OH, and 6 (47%) off on average for the rest.", "smiles": "CC(=O)OO + [SiH2]1[SiH]2[SiH2][SiH]3[SiH2][SiH]1[SiH2][SiH]([SiH2]2)[SiH2]3 >> CC(=O)O + O1[SiH2][SiH]2[SiH2][SiH]3[SiH2][SiH]1[SiH2][SiH]([SiH2]2)[SiH2]3", "free_energy_at_25_C_kJ_per_mol": {"ωB97M-V": -466.8, "PBE0-D3(BJ)": -439.4, "r²SCAN-D4": -446.8, "LC-ωPBE-D3(BJ)": -456.5, "CCSD(T)": -468.9, "ωB97M-V in C-PCM": -466.9}, "energy_without_thermal_terms_by_ωB97M-V_kJ_per_mol": -472.1}, "starts_in_the_search": 7269, "series": ["A bond at a corner of a ten-atom cage cut from silicon and capped with H, as on a (111) face, in which what changes is the centre's groups", "Si–Si bonds of a centre with H in cages cut from silicon, in which what changes is the site", "MH–M′ in a ten-atom cage, as on a (111) face, in which what changes is the elements", "SiH–Si at a corner of a ten-atom cage cut from silicon and capped with H, as on a (111) face with each etchant"], "structures_ang": {"the separate cluster": ["Si 2.608 -0.470 -0.555", "Si 1.339 -1.629 1.045", "Si -0.480 -2.666 -0.016", "Si -1.821 -1.046 -1.058", "Si -0.543 0.114 -2.649", "Si 1.279 1.159 -1.601", "Si 0.479 2.664 0.014", "Si -0.793 1.516 1.619", "Si 0.545 -0.113 2.651", "Si -2.605 0.468 0.556", "H 3.126 -1.426 -1.574", "H 3.776 0.179 0.103", "H 2.189 -2.660 1.708", "H -1.287 -3.418 0.986", "H 0.016 -3.638 -1.030", "H -2.979 -1.706 -1.727", "H -0.052 -0.833 -3.688", "H -1.392 1.138 -3.322", "H 2.089 1.896 -2.615", "H -0.364 3.701 -0.643", "H 1.624 3.352 0.674", "H -1.299 2.478 2.642", "H -0.253 -0.840 3.678", "H 1.694 0.539 3.339", "H -3.433 -0.253 1.562", "H -3.466 1.494 -0.097"], "the reactants' complex": ["Si -0.068 -4.744 1.431", "Si -1.492 -3.389 0.149", "Si -0.325 -2.620 -1.738", "Si 1.534 -1.360 -1.056", "Si 2.954 -2.717 0.229", "Si 1.806 -3.508 2.118", "Si 1.092 -1.681 3.408", "Si -0.327 -0.311 2.136", "Si -2.191 -1.550 1.430", "Si 0.818 0.461 0.239", "O -3.381 3.184 -0.997", "O -2.630 3.187 0.219", "C -1.419 3.775 0.102", "C -0.739 3.854 1.434", "O -0.980 4.187 -0.953", "F -0.416 1.319 -3.719", "O 1.799 2.113 -3.242", "O 1.773 4.007 -1.368", "O -2.609 0.978 -2.154", "H 0.370 -5.918 0.625", "H -0.797 -5.257 2.625", "H -2.681 -4.179 -0.285", "H 0.128 -3.781 -2.554", "H -1.223 -1.788 -2.585", "H 2.272 -0.858 -2.253", "H 3.431 -3.867 -0.590", "H 4.148 -1.936 0.656", "H 2.711 -4.374 2.929", "H 2.272 -0.895 3.866", "H 0.373 -2.169 4.618", "H -0.779 0.845 2.962", "H -3.073 -0.679 0.600", "H -2.980 -2.014 2.604", "H -0.086 1.320 -0.567", "H 1.989 1.284 0.648", "H -1.770 1.094 -2.653", "H 0.335 3.671 1.298", "H -1.166 3.146 2.154", "H -0.870 4.880 1.814", "H 0.532 1.653 -3.484", "H 1.813 2.797 -2.510", "H 2.371 1.387 -2.945", "H 2.159 3.689 -0.537", "H 0.823 4.153 -1.163", "H -2.423 0.288 -1.498", "H -3.076 2.322 -1.441"], "saddle 1": ["Si 0.061 -4.530 1.384", "Si -1.173 -3.006 0.094", "Si 0.204 -2.403 -1.707", "Si 2.099 -1.270 -0.912", "Si 3.285 -2.821 0.392", "Si 1.943 -3.412 2.221", "Si 1.204 -1.435 3.260", "Si -0.069 0.258 1.975", "Si -1.836 -1.216 1.470", "Si 1.654 0.616 0.423", "O -1.263 1.644 1.134", "O -0.735 2.968 1.388", "C -0.674 3.721 0.300", "C -0.080 5.069 0.558", "O -1.063 3.325 -0.796", "F -0.092 1.446 -3.652", "O -3.567 -0.215 -2.028", "O 0.013 3.778 -3.194", "O -1.260 0.664 -1.491", "H 0.440 -5.714 0.560", "H -0.784 -5.030 2.508", "H -2.399 -3.679 -0.431", "H 0.677 -3.667 -2.345", "H -0.525 -1.646 -2.757", "H 2.943 -0.855 -2.074", "H 3.657 -4.011 -0.426", "H 4.556 -2.201 0.867", "H 2.707 -4.333 3.119", "H 2.438 -0.815 3.852", "H 0.428 -1.894 4.462", "H -0.083 1.119 3.196", "H -3.045 -0.591 0.860", "H -2.298 -1.824 2.754", "H 1.433 1.785 -0.476", "H 2.925 0.898 1.157", "H -0.811 0.942 -2.345", "H 0.867 5.133 -0.001", "H 0.109 5.237 1.625", "H -0.760 5.838 0.164", "H -0.005 2.489 -3.490", "H -4.153 0.452 -2.422", "H -4.017 -0.499 -1.214", "H -0.367 3.802 -2.276", "H 0.928 4.095 -3.115", "H -2.224 0.340 -1.700", "H -1.289 1.448 -0.874"], "intermediate 1": ["Si -1.439 1.201 -4.228", "Si -0.985 -1.070 -4.583", "Si 1.349 -1.272 -4.570", "Si 2.096 -0.807 -2.396", "Si 1.534 1.396 -1.821", "Si -0.775 1.739 -2.043", "Si -1.948 0.397 -0.511", "Si -1.147 -1.811 -0.434", "Si -1.850 -2.304 -2.773", "Si 1.114 -2.314 -0.882", "O -0.509 -1.658 1.406", "O -1.620 -1.387 2.303", "C -1.369 -0.439 3.181", "C -2.549 -0.102 4.034", "O -0.272 0.118 3.279", "F 2.296 3.158 4.041", "O 2.072 -0.595 2.475", "O 3.296 1.534 2.146", "O 0.237 2.239 4.874", "H -0.730 2.065 -5.215", "H -2.898 1.476 -4.369", "H -1.508 -1.477 -5.924", "H 1.993 -0.346 -5.546", "H 1.765 -2.657 -4.934", "H 3.580 -0.966 -2.321", "H 1.944 1.673 -0.415", "H 2.281 2.349 -2.690", "H -1.075 3.176 -1.764", "H -3.378 0.389 -0.941", "H -1.915 1.102 0.804", "H -2.118 -2.855 0.019", "H -3.342 -2.179 -2.899", "H -1.586 -3.740 -3.130", "H 2.021 -2.350 0.312", "H 1.195 -3.684 -1.467", "H 2.101 -1.156 1.675", "H -2.842 0.936 3.809", "H -3.394 -0.774 3.845", "H -2.248 -0.148 5.091", "H 2.948 2.177 2.810", "H 1.403 2.778 4.393", "H -0.494 2.873 4.798", "H 3.092 1.915 1.276", "H 2.597 0.323 2.295", "H -0.019 1.460 4.314", "H 1.096 -0.388 2.672"], "saddle 2": ["Si -1.456 1.308 -3.907", "Si -0.723 -0.874 -4.359", "Si 1.595 -0.808 -4.005", "Si 1.943 -0.553 -1.700", "Si 1.040 1.492 -0.988", "Si -1.211 1.693 -1.607", "Si -2.499 0.095 -0.469", "Si -1.436 -2.010 -0.426", "Si -1.764 -2.367 -2.861", "Si 0.929 -2.418 -0.686", "O -0.697 -1.888 1.248", "O -1.669 -1.510 2.432", "C -1.329 -0.388 3.011", "C -2.311 0.070 4.050", "O -0.309 0.250 2.727", "F 2.552 3.064 2.839", "O 2.143 -0.851 2.483", "O 3.720 0.955 2.026", "O 0.356 2.652 3.606", "H -0.683 2.306 -4.701", "H -2.894 1.474 -4.270", "H -0.988 -1.192 -5.797", "H 2.213 0.307 -4.779", "H 2.245 -2.073 -4.453", "H 3.405 -0.560 -1.389", "H 1.171 1.632 0.487", "H 1.833 2.596 -1.604", "H -1.681 3.070 -1.268", "H -3.793 -0.034 -1.204", "H -2.839 0.657 0.871", "H -2.392 -3.117 -0.105", "H -3.224 -2.299 -3.206", "H -1.345 -3.738 -3.301", "H 1.783 -2.809 0.478", "H 1.059 -3.560 -1.641", "H 2.180 -1.576 1.835", "H -2.783 0.993 3.675", "H -3.085 -0.682 4.246", "H -1.766 0.315 4.973", "H 3.271 1.815 2.311", "H 1.534 2.881 3.176", "H -0.269 3.292 3.227", "H 3.910 1.024 1.073", "H 3.004 0.125 2.189", "H 0.049 1.748 3.304", "H 1.212 -0.510 2.459"], "the products' complex": ["Si -2.458 -2.810 3.104", "Si -0.769 -3.432 1.596", "Si -1.527 -3.298 -0.626", "Si -2.649 -1.296 -1.137", "Si -4.228 -0.733 0.502", "Si -3.198 -0.638 2.607", "Si -1.405 0.882 2.640", "Si 0.465 0.169 1.398", "Si 1.058 -2.019 2.004", "Si -1.087 0.447 -1.317", "O 0.163 0.161 -0.250", "O 2.854 2.950 -0.362", "C 1.695 3.246 -0.655", "C 0.757 3.937 0.291", "O 1.171 2.998 -1.839", "F 2.124 -0.629 -3.975", "O 4.263 0.646 -0.897", "O 2.324 -1.015 -1.632", "O 2.774 1.994 -3.641", "H -1.922 -2.875 4.492", "H -3.612 -3.747 3.011", "H -0.366 -4.845 1.857", "H -2.461 -4.434 -0.860", "H -0.374 -3.463 -1.556", "H -3.332 -1.446 -2.455", "H -5.315 -1.750 0.548", "H -4.837 0.581 0.158", "H -4.199 -0.201 3.623", "H -1.859 2.224 2.181", "H -0.921 1.011 4.044", "H 1.587 1.113 1.632", "H 1.379 -2.042 3.458", "H 2.262 -2.461 1.248", "H -0.489 0.489 -2.671", "H -1.701 1.760 -0.998", "H 3.788 1.497 -0.754", "H 0.610 4.973 -0.056", "H -0.227 3.446 0.280", "H 1.171 3.946 1.306", "H 2.193 -0.822 -2.943", "H 2.533 1.067 -3.865", "H 2.664 2.495 -4.464", "H 3.083 -0.434 -1.330", "H 1.538 -0.645 -1.177", "H 1.832 2.580 -2.486", "H 4.650 0.425 -0.037"], "saddle 3": ["Si -2.318 -2.864 2.894", "Si -0.267 -2.669 1.768", "Si -0.635 -3.095 -0.509", "Si -2.228 -1.611 -1.386", "Si -4.226 -1.882 -0.189", "Si -3.793 -1.259 2.028", "Si -2.744 0.847 2.029", "Si -0.574 1.127 0.900", "Si 0.550 -0.504 2.165", "Si -1.591 0.652 -1.258", "O 0.738 1.418 -0.364", "O 2.172 1.937 0.211", "C 2.484 3.139 -0.217", "C 3.726 3.674 0.452", "O 1.851 3.779 -1.054", "F 2.774 1.013 -3.724", "O 3.345 -1.851 -0.425", "O 1.767 -0.405 -1.819", "O 1.214 2.787 -3.462", "H -2.098 -2.639 4.351", "H -2.878 -4.237 2.736", "H 0.697 -3.679 2.299", "H -1.172 -4.479 -0.652", "H 0.639 -3.039 -1.275", "H -2.448 -1.943 -2.826", "H -4.702 -3.292 -0.273", "H -5.280 -1.015 -0.788", "H -5.064 -1.276 2.814", "H -3.763 1.823 1.528", "H -2.544 1.209 3.471", "H -0.434 2.507 1.463", "H 0.339 -0.228 3.618", "H 2.026 -0.498 1.944", "H -0.897 0.978 -2.537", "H -2.830 1.485 -1.255", "H 2.912 -2.707 -0.272", "H 4.401 4.067 -0.322", "H 3.420 4.511 1.100", "H 4.235 2.913 1.056", "H 2.247 0.072 -2.557", "H 2.082 1.815 -3.631", "H 0.320 2.403 -3.476", "H 2.422 -0.971 -1.265", "H 1.340 0.311 -1.212", "H 1.341 3.136 -2.539", "H 3.443 -1.462 0.460"]}, "run_times": ["search by a learned potential (OrbMol-v2) plus a model of solvation (46 atoms): 897 s on 32 vCPUs (AMD EPYC).", "convergence of saddles, with the descents to their ends, by B3LYP-D4 in C-PCM water, in PySCF, 3 runs (46 atoms): 2,998 to 5,453 s each on 32 vCPUs (AMD EPYC).", "relaxation of the lowest candidates by B3LYP-D4 in C-PCM water, in PySCF, 4 runs (46 atoms): 440 to 2,787 s each on 32 vCPUs (AMD EPYC).", "vibrations by B3LYP-D4 in C-PCM water, in PySCF, 26 runs (26 to 46 atoms): 543 to 1,977 s each on 32 vCPUs (AMD EPYC, Intel Xeon).", "def2-TZVPD single points in PySCF, in four functionals in SMD water, and in ωB97M-V also in C-PCM and a vacuum, 6 runs (46 atoms): 1,471 to 2,644 s each on 16 vCPUs (AMD EPYC, Intel Xeon).", "search by a learned potential (OrbMol-v2) plus a model of solvation, 3 runs (20 to 27 atoms): 37 to 1,059 s each on 16 vCPUs (AMD EPYC, Intel Xeon).", "relaxation of the lowest candidates by B3LYP-D4 in C-PCM water, in PySCF, 2 runs (26 to 27 atoms): 52 to 148 s each on 16 vCPUs (AMD EPYC, Intel Xeon).", "relaxation of the lowest candidates by B3LYP-D4 in C-PCM water, in PySCF, 3 runs (8 to 20 atoms): 30 to 468 s each on 4 vCPUs (AMD EPYC).", "vibrations by B3LYP-D4 in C-PCM water, in PySCF (20 atoms): 291 s on 16 vCPUs (AMD EPYC).", "search by a learned potential (OrbMol-v2) plus a model of solvation, 2 runs (8 to 9 atoms): 22 to 279 s each on 4 vCPUs (AMD EPYC).", "vibrations by B3LYP-D4 in C-PCM water, in PySCF, 2 runs (8 to 9 atoms): 50 to 58 s each on 4 vCPUs (AMD EPYC).", "def2-TZVPD single points in PySCF, in four functionals in SMD water, and in ωB97M-V also in C-PCM and a vacuum, 4 runs (8 to 26 atoms): 44 to 874 s each on 4 vCPUs (AMD EPYC).", "def2-TZVPD single points in PySCF, in four functionals in SMD water, and in ωB97M-V also in C-PCM and a vacuum (27 atoms): 681 s on 8 vCPUs (Intel Xeon)."]}